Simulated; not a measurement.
{"formula": "Sr6Bi2SbI3", "space_group": "C2/m", "property": "orbital make-up of the electronic states", "method": {"name": "r²SCAN+rVV10, with Löwdin's projections of the states", "program": "our DFT code", "known_error": "In our tests on 61 crystals, our DFT code and VASP agreed within 0.05 eV on a centre and 1 point on a share nine times in ten, but another choice of orbitals often changes a share by 10 to 60% of itself, and typically moves a centre by 0.1 eV, or by 0.3 for an early metal's d and 0.7 for a metal's p."}, "notes": ["Our DFT code projects the states on free atoms' orbitals, made orthogonal by Löwdin's method, and our own script averages over energy, so counts and shares are approximate.", "A shell's centre is the mean energy of the middle 80% of its filled states, over all its element's atoms, and its marks are the means around their 10% and 90% points. Its count includes its share of the bonds, so a formally empty shell has one too.", "Energies are from the valence-band top, and states are counted down to −17 eV. A shell may have gaps between its marks, so its centre is a mean and needn't be a level. Weight in a distant band can pull a mark far out, and the centre too.", "The shares of the highest filled and the lowest empty state are means over any states that are degenerate with them. Those within 0.3 eV can differ, since a flatter band nearby can outweigh that state.", "The rest of the states lies in shells that aren't named, such as most elements' outer s, or in no orbital, as between the atoms. Most metals' empty p shells aren't projected on, so their neighbours' counts and shares take in part of that weight.", "The empty d shell of Sr is projected on for the shares, and not for the counts.", "The d shell of Sr is wide enough to take in part of the neighbours' states, so its weight in the filled states can be too high.", "These states are calculated without spin–orbit coupling, which would split Bi 6p, I 5p and Sb 5p.", "The remaining notes are on the crystal's structure and ground state.", "Without spin–orbit coupling, the gap in r²SCAN+rVV10 of a compound of Pb, Bi or Po can be far wider than the real one, as it is in PbTe and Bi₂Te₃.", "With spin–orbit coupling a gap in r²SCAN+rVV10 is usually too narrow, so it needn't be nearer the real one than the gap without."], "structure": {"cell": {"a": 8.431, "b": 14.603, "c": 8.276, "beta": 109.84}, "sites": [["Sr", "4i", 0.2586, 0, 0.7851], ["Sr", "8j", 0.2368, 0.1651, 0.2151], ["Bi", "4g", 0, 0.3333, 0], ["Sb", "2a", 0, 0, 0], ["I", "2d", 0, 0.5, 0.5], ["I", "4h", 0, 0.1664, 0.5]], "relaxed_in": "r²SCAN+rVV10", "starting_structure": "a calculated one from the Alexandria database"}, "values": {"filled_shells": {"Bi 6s": {"electrons_per_atom": 1.8, "centre_eV": -9.38, "lower_mark_eV": -9.5, "upper_mark_eV": -9.3}, "Bi 6p": {"electrons_per_atom": 5.0, "centre_eV": -0.73, "lower_mark_eV": -1.5, "upper_mark_eV": -0.2}, "Sb 5s": {"electrons_per_atom": 1.8, "centre_eV": -7.85, "lower_mark_eV": -7.9, "upper_mark_eV": -7.6}, "Sb 5p": {"electrons_per_atom": 5.0, "centre_eV": -0.9, "lower_mark_eV": -1.5, "upper_mark_eV": -0.3}, "I 5p": {"electrons_per_atom": 5.7, "centre_eV": -4.14, "lower_mark_eV": -4.6, "upper_mark_eV": -3.7}}, "shares_within_0.3_eV_of_the_valence_band_top_percent": {"Bi 6p": 53, "Sr 4d": 30, "Sb 5p": 14, "I 5p": 1, "the rest": 2}, "shares_within_0.3_eV_of_the_conduction_band_bottom_percent": {"Sr 4d": 91, "Bi 6p": 1, "I 5p": 1, "the rest": 7}, "shares_of_the_highest_filled_state_percent": {"Bi 6p": 48, "Sr 4d": 29, "Sb 5p": 19, "I 5p": 4, "the rest": 1}, "shares_of_the_lowest_empty_state_percent": {"Sr 4d": 94, "the rest": 6}}, "ground_state": {"method": "r²SCAN+rVV10", "program": "our DFT code", "energy_above_hull_meV_per_atom": 13, "magnetic_order": "none"}, "run_times": {"this_property": ["Our DFT code, r²SCAN+rVV10 single point with density of states, 2 runs (12 atoms, 4×4×4 k-mesh, 448-point k-mesh for the density of states): 72 to 80 s each on 16 vCPUs (Intel Xeon).", "Of these, the runs added for the analysis of the shells (methods run: r²SCAN+rVV10) used 19 vCPU-minutes.", "Of these, the runs added for the analysis of the band edges (methods run: r²SCAN+rVV10) used 21 vCPU-minutes.", "A calculation may also rest on runs that weren't added for it."]}}